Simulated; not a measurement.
{"formula": "C9H7I2Mo", "space_group": "P-1", "property": "effective masses", "method": {"name": "r²SCAN+rVV10 without spin–orbit coupling or phonons, as the bare bands' conductivity masses, averaged over each edge's carriers at 300 K", "program": "The DFT code and BoltzTraP2 26.3.1"}, "notes": ["A carrier's mass is the harmonic mean over directions.", "The distance to the next band is the least at one k-point, among the states within 0.1 eV of the edge.", "A density-of-states mass gives the effective density of states at 300 K, and can lie under the conductivity mass where a band isn't parabolic.", "Spin–orbit coupling on its heavy atoms can change the masses markedly.", "Values are capped at 50 mₑ. A heavier mass is only rough, and the interpolation's noise can make it far too light.", "Coordinates of k are in the reciprocal axes of the conventional cell."], "caution": "Some of these results are doubtful; see the notes after them.", "structure": {"cell": {"a": 7.962, "b": 8.438, "c": 8.625, "alpha": 102.43, "beta": 117.06, "gamma": 92.43}, "sites": [["Mo", "2i", 0.0374, 0.3956, 0.3797], ["C", "2i", 0.0107, 0.8776, 0.8144], ["C", "2i", 0.0544, 0.7635, 0.9239], ["C", "2i", 0.1093, 0.3631, 0.1548], ["C", "2i", 0.1469, 0.0168, 0.8625], ["C", "2i", 0.1785, 0.18, 0.334], ["C", "2i", 0.2362, 0.7887, 0.0775], ["C", "2i", 0.2578, 0.3226, 0.3084], ["C", "2i", 0.3172, 0.0421, 0.0176], ["C", "2i", 0.3624, 0.9275, 0.1234], ["H", "2i", 0.113, 0.1044, 0.7813], ["H", "2i", 0.1263, 0.458, 0.0948], ["H", "2i", 0.254, 0.1159, 0.4348], ["H", "2i", 0.273, 0.7021, 0.1595], ["H", "2i", 0.4053, 0.3813, 0.3824], ["H", "2i", 0.4205, 0.1516, 0.0613], ["H", "2i", 0.5009, 0.9507, 0.2426], ["I", "2i", 0.1901, 0.7344, 0.4902], ["I", "2i", 0.2914, 0.4493, 0.7525]], "relaxed_in": "r²SCAN+rVV10", "starting_structure": "a measured one from the Crystallography Open Database"}, "values": {"electron_mass_mₑ": 2.9, "electron_masses_by_direction_mₑ": {"at 12° from a": 2.0, "at 17° from the normal to the ab plane": 2.9, "at 13° from b": 6.0}, "electron_density_of_states_mass_mₑ": 2.3, "effective_density_of_conduction_states_at_300_K_per_cm3": 8.6e+19, "conduction_bottom_at": "zone-boundary point k = (0, 0, 0.5)", "distance_to_the_next_conduction_band_eV": 0.09, "hole_mass_mₑ": 5.8, "hole_masses_by_direction_mₑ": {"at 9° from a": 2.7, "at 17° from the normal to the ab plane": 6.8, "normal to the ac plane": "over 50"}, "hole_density_of_states_mass_mₑ": 6.6, "effective_density_of_valence_states_at_300_K_per_cm3": 4.3e+20, "valence_top_at": "zone-boundary point k = (0.5, 0, −0.5)", "distance_to_the_next_valence_band_eV": 0.54}, "ground_state": {"method": "r²SCAN+rVV10", "program": "dft", "energy_above_hull_meV_per_atom": 178, "magnetic_order": "none"}, "notes_on_the_results": {"notes": ["Holes, whose edge lies at the zone-boundary point k = (0.5, 0, −0.5): 2.71 mₑ at 9° from a, 6.82 at 17° from the normal to the ab plane and 840 normal to the ac plane, with a harmonic mean of 5.81. Their density-of-states mass, with all bands and valleys, is 6.63 mₑ. At the edge's own wavevector, the next band lies 0.63 eV lower. Among the states within 0.1 eV of the edge, that vertical distance falls to about 0.54 eV.", "The gap of these bands, 1.13 eV, is well under HSE06's with spin–orbit coupling, 2.01, so their edges may be other states than the real ones, or have other shapes.", "The remaining notes are on the crystal's structure and ground state.", "In our tests on crystals of molecules, so narrow a gap in r²SCAN+rVV10 was typically 25 to 40% narrower than HSE06's."], "on_the_method": {"known_error": "We have no test on crystals of molecules or on bands as narrow as its holes', whose masses depend strongly on the functional, and whose real carriers often hop as small polarons."}}, "run_times": {"this_property": ["r²SCAN+rVV10 single point with band energies, 6 runs (38 atoms, 3×3×3 k-mesh): from 7 s (bands at 1 k-point) to 2.5 min (bands at 320 k-points) on 16 vCPUs, summing to 4.3 min.", "BoltzTraP2, band interpolation and Boltzmann transport (38 atoms, 4 bands, 379 irreducible k-points): 6 s on 4 vCPUs (AMD EPYC).", "Together these used 70 vCPU-minutes."]}}